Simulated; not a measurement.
{"property": "XPS core-level shifts at a defect", "host": "4H-SiC", "formula": "SiC", "space_group": "P6_3mc", "defect": "W on a site of Si", "symbol": "W_Si(+2)", "charge": 2, "series": ["Core-level shifts of W in 4H-SiC", "Core-level shifts of the host's atoms around a guest on a site of Si in 4H-SiC"], "method": "Every value is calculated by DFT, and not measured, in the plane-wave PAW program VASP 6.6.1. The cell has 160 sites, on a lattice from r²SCAN in our DFT code, with one mean-value k-point, a cutoff of 410 eV and the PAW files C, Si_GW and W_sv. The start is the lowest state of this charge in an earlier search of many sites, shapes and spins, in r²SCAN and HSE06. Its relaxation is in the meta-GGA r²SCAN, as a closed shell. That state's bonds, charges and core levels are used to choose at most three atoms, within 5.5 Å of the defect. On that structure, r²SCAN, the screened hybrid HSE06 and the GGA PBEsol give each one's binding energy as the difference of two total energies (ΔSCF), without and with a whole core hole. Its electron leaves the cell, the valence electrons relax, and the atoms and the other core electrons are held. The hole has no spin, and there is no spin–orbit coupling. Such an energy holds a constant of the PAW file, so only its shift is given, from a reference in the same supercell. Our own code aligns each cell with the perfect one by its far atoms' core levels, and takes out the potential of a charged defect's images, as Kumagai and Oba's point charges (Phys. Rev. B 89, 195205) in the crystal's calculated static permittivity. Bader charges are from critic2, with the smooth valence density summed in the whole density's basins, so they can differ from all-electron ones. The warm-ups start from neutral atoms' density, which in a charged cell draws a harmless warning from VASP's mixer (BRMIX).", "definitions": "A positive shift is to a higher binding energy. It's that between two peaks of one sample, with one Fermi level, in the limit of few defects. A defect that moves the Fermi level also moves all the peaks together, which isn't counted. A charged defect's own potential is counted, with no screening by free carriers or by a nearby defect of the other sign. The initial-state part is from the Kohn–Sham core level in the ground state, and the screening part is the rest, which is negative where the electrons screen the hole better than at the reference. The final state is the one that an SCF with a closed shell reached, and there are no satellites, widths or intensities. Few atoms lie beside a dilute defect, so a shift doesn't show that its peak could be seen. A small v is a vacancy.", "lab_check": "This method missed its lab check, whose mark was a mean miss of 25%. On 36 shifts of a host's atom with one or two known bonds changed, r²SCAN's mean miss was 0.63 eV, or 56% of the measured shifts' mean size (59% in HSE06 and 52% in PBEsol). Of the 34 that were measured at 0.3 eV or more, it gave 33 the right sign and 1 almost no shift, but it gave the smaller shift of Si–H in silicon the wrong sign. All are lines of O, C, Si, Ge or As, so no metal's line was checked, and none was measured at a lone defect in a bulk crystal. They are of the same bond at a surface, at an interface or in a film, where its strain, screening and charge differ. Our shift was too large in 13 of the 14 where our defect was charged (mostly O–H), and too small in 15 of the 22 where it was neutral. On 6 shifts between two forms of a guest, mostly in heavily doped or implanted samples, r²SCAN's mean miss was 2.55 eV (89%), with every sign right. Most of that miss is from two shifts in SiO₂ between forms of opposite charge, which it made about 2.5 times too large.", "known_error": "In our tests in r²SCAN, a cell about twice as large moved 35 shifts at 16 charged defects by a mean 0.02 eV (1.5% of their mean size) and at most 0.08, and 12 shifts at 6 neutral ones by a mean 0.04 eV (6%) and at most 0.15, at a deep defect in silicon. A cutoff of 600 eV with harder PAW files for the light elements moved 20 shifts by a mean 0.01 eV (0.7%). Like atoms' core levels in the perfect cells differ by up to 0.04 eV, and mostly by under 0.01, so a shift of under 0.1 eV means little. Searching 47 defects again, with three times the random moves, found a state that was over 0.1 eV lower at 5 of their 154 stable charges (3%), all in oxides.", "notes": ["In our tests on a few gas molecules, the frozen core of this PAW file for Si made Si 2p shifts about 10% larger than all-electron ΔSCF's in PySCF with bonds to F or Cl, and about 20% with bonds to O."], "lines": [{"line": "W 4f", "atom": "W1", "which": "the defect's own W", "neighbours_in_r²SCAN": "4 C at 1.96 Å", "Bader_charge_in_r²SCAN_e": 1.9, "against": "the line of W_i(0) in the same crystal", "shift_eV": {"r²SCAN": 4.26, "HSE06": 4.74, "PBEsol": 3.7}, "agreement_between_methods": "The three methods agree on the sign. They span 1.04 eV, or 25% of their mean size.", "parts_in_r²SCAN_eV": {"initial_state": 4.45, "screening": -0.19}, "alignment_and_images_included_in_r²SCAN_eV": 0.56, "reference_sites_in_r²SCAN": [{"neighbours": "6 C at 2.21 to 2.33 Å and 6 Si at 2.24 to 2.46 Å", "Bader_charge_e": 0.04}]}, {"line": "C 1s", "atom": "C5", "which": "the C whose bonds the defect changes most, or one of several such, which is on or near a site of its own, 2.0 Å from the nearest part of the defect", "neighbours_in_r²SCAN": "3 Si at 1.93 Å and 1 W at 1.96 Å", "Bader_charge_in_r²SCAN_e": -2.25, "against": "the line of C on the same kind of site in the perfect crystal", "shift_eV": {"r²SCAN": 1.26, "HSE06": 1.32, "PBEsol": 1.21}, "shift_from_the_mean_line_of_all_its_sites_eV": {"r²SCAN": 1.28, "HSE06": 1.35, "PBEsol": 1.23}, "agreement_between_methods": "The three methods agree on the sign. They span 0.11 eV, or 9% of their mean size.", "parts_in_r²SCAN_eV": {"initial_state": 1.52, "screening": -0.26}, "alignment_and_images_included_in_r²SCAN_eV": 0.69, "reference_sites_in_r²SCAN": [{"share": 0.5, "neighbours": "4 Si at 1.88 to 1.90 Å", "Bader_charge_e": -2.73, "shift_from_the_mean_eV": -0.03}, {"is_this_atom's": true, "share": 0.5, "neighbours": "4 Si at 1.89 Å", "Bader_charge_e": -2.73, "shift_from_the_mean_eV": 0.03}]}, {"line": "Si 2p", "atom": "Si16", "which": "of the Si at and around the defect, the one with the largest initial-state shift, which is on or near a site of its own, 3.2 Å from the nearest part of the defect", "neighbours_in_r²SCAN": "4 C at 1.87 to 1.93 Å", "Bader_charge_in_r²SCAN_e": 2.72, "against": "the line of Si on the same kind of site in the perfect crystal", "shift_eV": {"r²SCAN": 0.92, "HSE06": 0.95, "PBEsol": 0.89}, "shift_from_the_mean_line_of_all_its_sites_eV": {"r²SCAN": 0.94, "HSE06": 0.97, "PBEsol": 0.91}, "agreement_between_methods": "The three methods agree on the sign. They span 0.06 eV, or 7% of their mean size.", "parts_in_r²SCAN_eV": {"initial_state": 0.97, "screening": -0.05}, "alignment_and_images_included_in_r²SCAN_eV": 0.67, "reference_sites_in_r²SCAN": [{"share": 0.5, "neighbours": "4 C at 1.88 to 1.89 Å", "Bader_charge_e": 2.74, "shift_from_the_mean_eV": -0.02}, {"is_this_atom's": true, "share": 0.5, "neighbours": "4 C at 1.89 to 1.90 Å", "Bader_charge_e": 2.73, "shift_from_the_mean_eV": 0.02}]}], "structure_in_r²SCAN": {"shape": "One W lies on a 4-fold site of Si, with 4 C at 1.96 Å. The site of Si that holds W is of kind 1 of 2, which has 4 C at 1.88 to 1.89 Å in the perfect crystal.", "largest_force_eV_per_Å": 0.02, "triplet_above_the_closed_shell_at_this_structure_and_k_point_eV": 1.62, "nearest_and_most_shifted_atoms": {"columns": "atom, x, y and z (Å from the defect's middle), Bader charge (e), and initial-state shift (eV; C 1s, Si 2p and W 4f) from its own site in the perfect crystal, or for one of the defect's own atoms from its reference", "rows": ["W1 0.000 0.000 0.000 +1.90 +4.45", "C2 -1.617 -0.933 -0.594 -2.26 +1.45", "C3 1.616 -0.936 -0.594 -2.26 +1.45", "C4 -0.003 1.868 -0.593 -2.26 +1.45", "C5 0.001 -0.002 1.965 -2.25 +1.52", "C6 0.000 -0.001 -3.076 -2.72 +1.00", "Si7 -0.001 1.804 -2.521 +2.73 +0.97", "Si8 1.563 -0.904 -2.521 +2.73 +0.97", "Si9 -1.565 -0.904 -2.521 +2.73 +0.97", "Si10 1.550 -2.729 0.070 +2.74 +0.93", "Si11 -1.589 2.707 0.071 +2.74 +0.93", "Si12 1.587 2.709 0.070 +2.74 +0.94", "Si13 3.141 0.020 0.070 +2.74 +0.94", "Si14 -3.142 0.019 0.069 +2.74 +0.94", "Si15 -1.554 -2.732 0.070 +2.74 +0.94", "Si16 -1.584 0.912 2.592 +2.72 +0.97"]}, "references": {"W_i(0)": "One W lies between the sites, with 6 C at 2.21 to 2.33 Å and 6 Si at 2.24 to 2.46 Å."}, "primitive_cell_Å": ["3.0779 0.0000 0.0000", "-1.5390 2.6655 0.0000", "0.0000 0.0000 10.0772"], "supercell_matrix": [[0, 4, 0], [2, -1, -1], [-5, -2, 0]], "nearest_image_Å": 12.3}, "run_times": ["r²SCAN relaxation in VASP, with core levels and a triplet's single point, 2 runs (160 to 161 atoms): 564 to 605 s each on 16 vCPUs (AMD EPYC).", "r²SCAN relaxation of the perfect cell in VASP, with core levels and Bader charges (160 atoms): 369 s on 16 vCPUs (AMD EPYC).", "r²SCAN single point in VASP, and its Bader charges in critic2, 3 runs (160 to 161 atoms): 151 to 228 s each on 16 vCPUs (AMD EPYC, Intel Xeon).", "r²SCAN single points without a core hole and with each, in VASP, from a semilocal warm-up, 4 runs (160 to 161 atoms): 379 to 1,398 s each on 16 vCPUs (AMD EPYC, Intel Xeon).", "HSE06 single point without a core hole, in VASP, from a semilocal warm-up, 3 runs (160 to 161 atoms): 408 to 651 s each on 16 vCPUs (AMD EPYC).", "HSE06 single point with a core hole, in VASP, from a semilocal warm-up, 8 runs (160 to 161 atoms): 348 to 1,238 s each on 16 vCPUs (AMD EPYC, Intel Xeon).", "PBEsol single points without a core hole and with each, in VASP, from a semilocal warm-up, 4 runs (160 to 161 atoms): 191 to 304 s each on 16 vCPUs (AMD EPYC).", "PBEsol single point without a core hole, in VASP, from a semilocal warm-up (160 atoms): 72 s on 16 vCPUs (AMD EPYC)."]}